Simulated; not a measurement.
{"formula": "CsScGeBr6", "space_group": "P312", "property": "effective masses", "method": {"name": "r²SCAN+rVV10 without spin–orbit coupling or phonons, as the bare bands' conductivity masses, averaged over each edge's carriers at 300 K", "program": "The DFT code and BoltzTraP2 26.3.1"}, "notes": ["A carrier's mass is the harmonic mean over directions.", "The distance to the next band is the least at one k-point, among the states within 0.1 eV of the edge.", "A density-of-states mass gives the effective density of states at 300 K, and can lie under the conductivity mass where a band isn't parabolic.", "Values are capped at 50 mₑ. A heavier mass is only rough, and the interpolation's noise can make it far too light.", "Coordinates of k are in the reciprocal axes of the conventional cell.", "The remaining notes are on the crystal's structure and ground state.", "The gap of a halide in r²SCAN+rVV10 is typically 25 to 35% too narrow, by our tests."], "caution": "Some of these results are doubtful; see the notes after them.", "structure": {"cell": {"a": 7.011, "c": 8.038}, "sites": [["Cs", "1a", 0, 0, 0], ["Sc", "1d", "1/3", "2/3", 0.5], ["Ge", "1f", "2/3", "1/3", 0.5], ["Br", "6l", 0.0143, 0.3723, 0.6923]], "relaxed_in": "r²SCAN+rVV10", "starting_structure": "a calculated one from the Alexandria database"}, "values": {"electron_mass_mₑ": 42, "electron_masses_by_direction_mₑ": {"in the ab plane": 34, "along c": "over 50"}, "electron_density_of_states_mass_mₑ": 27, "effective_density_of_conduction_states_at_300_K_per_cm3": 3.6e+21, "conduction_bottom_at": "near k = (0.2, 0.2, 0)", "distance_to_the_next_conduction_band_eV": 0.0, "hole_mass_mₑ": 12, "hole_masses_by_direction_mₑ": {"in the ab plane": 8.9, "along c": 42}, "hole_density_of_states_mass_mₑ": 19, "effective_density_of_valence_states_at_300_K_per_cm3": 2e+21, "valence_top_at": "near k = (0.37, −0.19, 0.48)", "distance_to_the_next_valence_band_eV": 0.91}, "ground_state": {"method": "r²SCAN+rVV10", "program": "dft", "energy_above_hull_meV_per_atom": 48, "magnetic_order": "none"}, "notes_on_the_results": {"notes": ["Electrons, whose edge lies at a point near k = (0.2, 0.2, 0): 34.1 mₑ in the ab plane and 79 along c, with a harmonic mean of 42.1. Their density-of-states mass, with all bands and valleys, is 27.2 mₑ. At the edge's own wavevector, the next band lies 0.07 eV higher. Among the states within 0.1 eV of the edge, that vertical distance falls to zero.", "HSE06 puts the conduction bottom near k = (0.67, −0.33, 0.1), so the electrons' masses may differ from these."], "on_the_method": {"known_error": "We have no test on bands as narrow as its electrons' and holes', whose masses depend strongly on the functional, and whose real carriers often hop as small polarons."}}, "run_times": {"this_property": ["r²SCAN+rVV10 single point with band energies, 3 runs (9 atoms, 48 k-points): from 6 s (bands at 2 k-points) to 19 s (bands at 27 k-points) on 4 vCPUs, summing to 33 s.", "r²SCAN+rVV10 single point with band energies, 3 runs (9 atoms, 48 k-points): from 7 s (bands at 129 k-points) to 25 s (bands at 320 k-points) on 16 vCPUs, summing to 47 s.", "BoltzTraP2, band interpolation and Boltzmann transport (9 atoms, 4 bands, 140 irreducible k-points): 5 s on 4 vCPUs (AMD EPYC).", "Together these used 15 vCPU-minutes."]}}